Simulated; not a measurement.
{"formula": "Ba3Ag4Zn2", "space_group": "C2/m", "property": "relaxed structure and formation energy", "method": {"name": "r²SCAN", "program": "dft", "known_error": "On alloys and other crystals with few anions or none in our tests, it missed measured formation enthalpies by 0.05 eV per atom and volumes by 1.5% on average. Its competing phases and elements may have used any of our builds. Put on one zero, their energies agreed within 0.13 meV per atom in nine of ten, but about one magnetic run in fifty ended in another state."}, "notes": ["A learned potential took the relaxation's first steps, and DFT finished it. No distortion of lower symmetry was looked for, except any that an order of spins or orbitals brings, so the crystal may be unstable against one.", "The hull is built from a list of measured and predicted phases of these elements, in the same method. Most of those were relaxed by a learned potential and then loosely by DFT, which in a few left the potential's cell as it was.", "In our tests the cohesive energies of 22 transition metals missed by 0.4 eV per atom on average, and a compound carries its elements' errors in proportion.", "The states at the Fermi level are averaged over about 0.1 eV.", "A label such as Ba1 counts that element's sites, in the structure's order.", "The formation energy is relative to bcc Ba, fcc Ag and hcp Zn.", "Our list of phases has no other structure of this formula, so none was compared."], "values": {"formation_energy_eV_per_atom": -0.261, "energy_above_hull_meV_per_atom": 15, "cohesive_energy_eV_per_atom": 2.54, "band_gap_eV": 0.0, "states_at_fermi_level_per_eV_per_atom": 0.67, "unenhanced_sommerfeld_coefficient_mJ_per_K2_per_mol_of_atoms": 1.59, "density_g_per_cm3": 6.14, "volume_Å3_per_atom": 29.28, "magnetic_order": "none", "dimensions_of_bonding": 3, "is_polar": false, "nearest_neighbours_Å": {"Ag–Zn": 2.67, "Ba–Ag": 3.5}, "neighbours": {"Ba1": "8 Ag (4 at 3.50, 2 at 3.53 and 2 at 3.66 Å) and 4 Zn at 3.57 Å", "Ba2": "8 Ag at 3.50 to 3.59 Å and 4 Zn (1 at 3.52, 1 at 3.54 and 2 at 3.55 Å)", "Ag1": "2 Zn at 2.68 Å, 1 Ag at 2.88 Å and 6 Ba (2 at 3.53, 2 at 3.54 and 2 at 3.58 Å)", "Ag2": "1 Zn at 2.67 Å, 2 Ag at 2.83 Å and 6 Ba (4 at 3.50, 1 at 3.59 and 1 at 3.66 Å)", "Zn": "3 Ag (1 at 2.67 and 2 at 2.68 Å) and 6 Ba at 3.52 to 3.57 Å"}, "lowest_mixture_of_other_formulas": [{"formula": "BaAg2", "space_group": "P6/mmm", "share_of_atoms": 0.467, "formation_energy_eV_per_atom": -0.291, "structure_is_from": "the Materials Project"}, {"formula": "BaAg", "space_group": "Pnma", "share_of_atoms": 0.267, "formation_energy_eV_per_atom": -0.267, "structure_is_from": "the Materials Project"}, {"formula": "BaZn5", "space_group": "Cmcm", "share_of_atoms": 0.267, "formation_energy_eV_per_atom": -0.26, "structure_is_from": "the Materials Project"}], "energy_above_that_mixture_meV_per_atom": 15}, "structure": {"cell": {"a": 12.274, "b": 4.714, "c": 9.378, "beta": 103.77}, "sites": [["Ba", "2a", 0, 0, 0], ["Ba", "4i", 0.3354, 0, 0.3312], ["Ag", "4i", 0.0612, 0, 0.3869], ["Ag", "4i", 0.283, 0, 0.9375], ["Zn", "4i", 0.3871, 0, 0.7173]], "relaxed_in": "r²SCAN", "before_relaxation": {"source": "a calculated one from the Alexandria database", "space_group": "C2/m", "cell": {"a": 12.29, "b": 4.804, "c": 9.469, "beta": 104.68}, "sites": [["Ba", "2a", 0, 0, 0], ["Ba", "4i", 0.3366, 0, 0.3313], ["Ag", "4i", 0.0629, 0, 0.3885], ["Ag", "4i", 0.2827, 0, 0.9379], ["Zn", "4i", 0.3858, 0, 0.7164]]}}, "notes_on_the_results": {"notes": ["The BaAg₂ in the mixture lies 7 meV per atom below a measured form, which is in space group Imma (COD 2009180).", "The relaxed crystal is itself among the listed phases, one from Alexandria.", "No lower state came from starting with parallel or opposed spins."]}, "run_times": {"relaxation_and_ground_state": ["The learned potential PET-MAD, first guess at the structure, which DFT may not use (9 atoms): 12 s on 4 vCPUs (Intel Xeon).", "r²SCAN single point, 3 runs (9 atoms): from 10 s (120 k-points, light settings) to 16 s (36 k-points, spin-polarised) on 4 vCPUs (AMD EPYC), summing to 38 s.", "r²SCAN single point, 9 runs: from 8 s (9 atoms, 120 k-points, spin-polarised, light settings) to 23 s (18 atoms, 72 k-points, spin-polarised, light settings) on 16 vCPUs (AMD EPYC), summing to 1.9 min.", "r²SCAN relaxation (9 atoms, 162 k-points, 5 steps): 11 s on 16 vCPUs (AMD EPYC).", "r²SCAN single point with band energies (9 atoms, 200 k-points, bands at 252 k-points): 15 s on 16 vCPUs (AMD EPYC).", "Together these used 41 vCPU-minutes."]}}